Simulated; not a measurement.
{"formula": "La2Cu2O2TeS", "space_group": "P4mm", "property": "point defect", "of": {"defect": "Mg on Cu's site"}, "method": {"name": "r²SCAN supercell at one k-point, searched from several starting structures in PBEsol, corrected for its size, and set against HSE06's band edges", "program": "VASP 6.6.1, with our DFT code for the band edges and the permittivity, and pydefect 0.10.1 for the correction"}, "notes": ["Charges from +1 to −1 were calculated, in a supercell of 64 atoms whose images lie 11.5 Å apart. There, at one mean-value k-point, away from Γ, VASP relaxed eleven defect structures with PBEsol, and then, with r²SCAN, the best at each charge that the defect held. A relaxation stops, often at its first step in the second functional, once it is predicted to gain under 4 meV more in the first or 8 meV in the second, and that gain is counted. One that runs out of steps may have up to 50 meV left. The size correction (after Kumagai and Oba) uses a static permittivity of 17 to 23 by axis.", "O₂ is taken as no richer than at 1000 K and 1 bar, and all else is at 0 K.", "This Mg has its usual valence at a charge of +1, so at −1 the last electrons may be trapped on the host's atoms beside it, or lie in its own 3s shell. Only the nearest neighbours are listed, so longer bonds may be left out.", "The remaining notes are on the crystal's structure and ground state.", "r²SCAN puts Cu's and Ag's filled d levels too high, so such a compound's gap is typically 0.6 to 1.1 eV too narrow, and can close.", "With spin–orbit coupling a gap in r²SCAN is usually too narrow, so it needn't be nearer the real one than the gap without."], "caution": "Some of these results are doubtful; see the notes after them.", "values": {"host_band_gap_eV": 2.3, "stable_charges": [1, -1], "further_charges_may_be_stable": true, "transition_levels": [{"charges": "+1/-1", "above_valence_band_eV": 1.91, "below_conduction_band_eV": 0.39}], "formation_energy_with_fermi_level_at_valence_band_top_eV": {"+1": 0.84, "0": 2.81, "-1": 4.67}, "formation_energy_with_fermi_level_in_mid_gap_eV": 1.99, "growth_for_these_energies": {"favours_the_defect": "most", "chemical_potentials_from_elements_at_0_K_eV": {"Mg": -2.67, "Cu": 0.0}, "in_equilibrium_with": ["the phases into which the crystal would decompose, in its place", "elemental Cu", "solid Cu₇Te₄ from OQMD", "solid La₂O₂S from the Materials Project", "solid MgO from the Materials Project", "solid La₂O₂Te from the Materials Project", "solid La₃CuO₂S₃ from the Materials Project"]}, "capture_of_a_carrier": {"charge_before": -1, "captures": "hole", "zero_phonon_line_eV": 1.86, "relaxation_energy_eV": 0.72, "mean_phonon_energy_meV": 22, "huang_rhys_factor": 32.4, "classical_barrier_to_nonradiative_capture_eV": 0.45, "emission_peak_if_radiative_eV": 1.14, "emission_width_at_300_K_eV": 0.47}}, "structure": {"cell": {"a": 4.075, "c": 9.011}, "sites": [["La", "1a", 0, 0, 0], ["La", "1b", 0.5, 0.5, 0.2725], ["Cu", "2c", 0.5, 0, 0.6798], ["O", "2c", 0.5, 0, 0.1371], ["Te", "1a", 0, 0, 0.488], ["S", "1b", 0.5, 0.5, 0.8194]], "relaxed_in": "r²SCAN", "starting_structure": "a calculated one from the Open Quantum Materials Database"}, "ground_state": {"method": "r²SCAN", "program": "our DFT code", "energy_above_hull_meV_per_atom": 25, "magnetic_order": "none"}, "notes_on_the_results": {"notes": ["Aligned by the mean electrostatic potential, HSE06's valence-band top lies 0.49 eV below r²SCAN's, and its conduction-band bottom 0.20 eV above r²SCAN's, whose gap is 1.62 eV with the supercell's settings. These values leave out spin–orbit coupling, which narrows the ground state's gap by 0.13 eV. Unless it is said below, a deep level stays put while those edges move, so its depth changes by that edge's shift.", "The level (+1/−1) takes more than one electron at once, but there the charge 0 lies 0.05 eV higher, so near that a negative U isn't shown.", "At a charge of +1, it has 2 S at 2.43 Å, 2 Te at 2.68 Å and 4 Cu at 2.99 Å, where Cu had 2 S at 2.39 Å, 2 Te at 2.67 Å and 4 Cu at 2.88 Å. At a charge of −1, it has 2 S at 2.44 to 2.64 Å, 2 Cu at 2.54 to 3.02 Å and 2 Te at 2.74 to 2.95 Å, where Cu had 2 S at 2.39 Å, 2 Te at 2.67 Å and 4 Cu at 2.88 Å (of which 2 Cu are now 3.24 to 3.47 Å away), and lies 0.6 Å off the site, and one Cu atom has moved 1.0 Å off its site.", "These energies put the crystal 25 meV per atom above its competing phases of other formulas, which is within the functional's error, so it is taken as level with them, which narrows the chemical potentials' range or fixes them.", "At a charge of −1 the defect can capture a hole from the valence-band top, which frees 1.86 eV. The atoms then move, by 6.9 amu^½ Å in mass-weighted distance, and give 0.72 eV to phonons, so the emission peaks at 1.14 eV. Of that relaxation, 0.15 eV is the correction for the cell's size, mostly for the ions' polarisation beyond it. The motion and its forces are only those within the cell. By the forces that set off that motion, the phonons' mean energy is 22 meV, and so the Huang–Rhys factor is 32. That makes the band 0.30 eV wide at half its height in the cold, and 0.47 eV at 300 K. The two states' parabolas cross 0.45 eV up, which is the classical barrier to capture without light. Any error in HSE06's gap passes into these energies. This capture is at the level (0/−1), 1.86 eV above the valence-band top and 0.44 eV below the conduction-band bottom. That isn't among the levels above, since the state at a charge of 0 misses being stable by 0.05 eV where it comes nearest. In that state, with one unpaired electron and 59% of the atoms' spin on one Cu, one La, one Te and one S, it has 2 S at 2.43 to 2.55 Å, 2 Te at 2.73 to 2.82 Å and 2 Cu at 2.75 to 3.07 Å, where Cu had 2 S at 2.39 Å, 2 Te at 2.67 Å and 4 Cu at 2.88 Å (of which 2 Cu are now 3.09 to 3.30 Å away), and lies 0.4 Å off the site. Stiff modes rule the phonons' mean energy, so the Huang–Rhys factor is a lower bound. In our tests in GaN, this method's emission peaks were 0.15 to 0.9 eV too low.", "Much of the conduction-band bottom lies on La, whose 4f levels r²SCAN misplaces, so the defect's levels are less sure than usual. At a charge of −1 the extra electrons spread widely from each of the search's usual starting structures that settled in PBEsol, whose conduction band lies too low. So four distorted starting structures were relaxed again at a k-point where that band lies 0.35 eV higher. The lowest structure that kept those electrons localised was relaxed in r²SCAN at the usual k-point, and kept them there too."], "on_the_method": {"known_error": "Twenty donors' levels were 0.15 eV from measured ones on average, but the seven deeper than 0.1 eV were 0.4 off and the worst 1.4; formation energies were 0.5 eV off for Schottky and Frenkel pairs, nearly all in halides, and a like calculation of neutral oxygen vacancies was 0.8 eV off."}}, "run_times": {"this_property": ["Our DFT code, r²SCAN single point (8 atoms, 64 k-points): 10 s on 4 vCPUs (AMD EPYC).", "Our DFT code, HSE06 single point with band energies (8 atoms, 64 k-points, bands at 1 k-point): 45 s on 16 vCPUs (AMD EPYC).", "Our DFT code, r²SCAN single point with band energies (8 atoms, 128 k-points, bands at 4 k-points): 12 s on 4 vCPUs (AMD EPYC).", "Our DFT code, r²SCAN DFPT Γ-point phonons, permittivity and Born charges with their ground state (8 atoms, 100 k-points, 324-point k-mesh for the density and further k-points of its own for the field's response): 37 s on 16 vCPUs (AMD EPYC).", "pydefect, finite-size charge corrections, 15 runs: 2 to 4 s each on 4 vCPUs, summing to 40 s.", "Its runs, timed or not, include those on the perfect crystal, and any on an element, but not those behind its hull of competing phases."]}}